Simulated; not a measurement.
{"formula": "La2InSn5", "space_group": "Pbam", "property": "relaxed structure and formation energy", "method": {"name": "r²SCAN", "program": "dft", "known_error": "On alloys and other crystals with few anions or none in our tests, it missed measured formation enthalpies by 0.05 eV per atom and volumes by 1.5% on average. Its competing phases and elements may have used any of our builds. Put on one zero, their energies agreed within 0.13 meV per atom in nine of ten, but about one magnetic run in fifty ended in another state."}, "notes": ["A learned potential took the relaxation's first steps, and DFT finished it. No distortion of lower symmetry was looked for, except any that an order of spins or orbitals brings, so the crystal may be unstable against one.", "The values with spin–orbit coupling rest on a further run, with no atom moved. All the others leave it out.", "The hull is built from a list of measured and predicted phases of these elements, in the same method. Most of those were relaxed by a learned potential and then loosely by DFT, which in a few left the potential's cell as it was.", "The states at the Fermi level are averaged over about 0.1 eV.", "A label such as Sn1 counts that element's sites, in the structure's order.", "The formation energy is relative to double hcp La, tetragonal In and grey Sn.", "Our list of phases has no other structure of this formula, so none was compared.", "r²SCAN puts grey tin, the reference for Sn, about 0.1 eV per atom too far below white tin, the metal (against the real difference in Mehl et al., arXiv:2010.07168). So a metal's formation energy can be about 0.1 eV too high for each Sn atom, as our fit to measured intermetallics also finds, with a wide scatter. That changes its energy above the hull only where elemental Sn is a competing phase."], "structure": {"cell": {"a": 6.762, "b": 13.558, "c": 4.808}, "sites": [["La", "4g", 0.2412, 0.3721, 0], ["In", "2b", 0, 0, 0.5], ["Sn", "2d", 0, 0.5, 0.5], ["Sn", "4g", 0.2427, 0.122, 0], ["Sn", "4h", 0.0087, 0.7505, 0.5]], "relaxed_in": "r²SCAN", "before_relaxation": {"source": "a guess, made by putting other elements into another crystal's structure, and relaxing or resizing it with learned potentials", "space_group": "Pbam", "cell": {"a": 6.722, "b": 13.437, "c": 4.771}, "sites": [["La", "4g", 0.2437, 0.3738, 0], ["In", "2b", 0, 0, 0.5], ["Sn", "2d", 0, 0.5, 0.5], ["Sn", "4g", 0.2427, 0.1233, 0], ["Sn", "4h", 0.0057, 0.7506, 0.5]]}}, "values": {"formation_energy_eV_per_atom": -0.582, "energy_above_hull_meV_per_atom": 0, "cohesive_energy_eV_per_atom": 3.9, "band_gap_eV": 0.0, "states_at_fermi_level_per_eV_per_atom": 0.47, "unenhanced_sommerfeld_coefficient_mJ_per_K2_per_mol_of_atoms": 1.11, "density_g_per_cm3": 7.43, "volume_Å3_per_atom": 27.55, "magnetic_order": "none", "formation_energy_with_spin_orbit_eV_per_atom": -0.584, "band_gap_with_spin_orbit_eV": 0.0, "states_at_fermi_level_with_spin_orbit_per_eV_per_atom": 0.48, "dimensions_of_bonding": 3, "is_polar": false, "nearest_neighbours_Å": {"In–Sn": 3.35, "La–Sn": 3.37}, "neighbours": {"La": "10 Sn (3 at 3.37, 4 at 3.38 and 3 at 3.39 Å) and 2 In at 3.44 Å [cuboctahedron]", "In": "8 Sn (4 at 3.35 and 4 at 3.38 Å) and 4 La at 3.44 Å", "Sn1": "2 In at 3.38 Å, 4 La at 3.38 Å and 6 Sn at 3.40 Å [cuboctahedron]", "Sn2": "2 In at 3.35 Å, 4 La (1 at 3.37 and 3 at 3.39 Å) and 6 Sn (2 at 3.40 and 4 at 3.41 Å) [cuboctahedron]", "Sn3": "4 La (2 at 3.37 and 2 at 3.38 Å), 7 Sn (2 at 3.38, 1 at 3.40 and 4 at 3.41 Å) and 1 In at 3.38 Å [cuboctahedron]"}, "lowest_mixture_of_other_formulas": [{"formula": "LaInSn2", "space_group": "P4/mmm", "share_of_atoms": 0.5, "formation_energy_eV_per_atom": -0.595, "structure_is_from": "OQMD"}, {"formula": "La2Sn5", "space_group": "Cmmm", "share_of_atoms": 0.438, "formation_energy_eV_per_atom": -0.641, "structure_is_from": "the Materials Project"}, {"formula": "Sn", "share_of_atoms": 0.062}], "energy_above_that_mixture_meV_per_atom": -5}, "notes_on_the_results": {"notes": ["The relaxed crystal is itself among the listed phases, one built by analogy with a form of La₂InPb₅.", "No lower state came from starting with parallel or opposed spins."]}, "run_times": {"relaxation_and_ground_state": ["The learned potential PET-MAD, first guess at the structure, which DFT may not use (16 atoms): 11 s on 4 vCPUs (Intel Xeon).", "r²SCAN single point, 3 runs (16 atoms): from 19 s (80 k-points, light settings) to 33 s (24 k-points, spin-polarised) on 4 vCPUs (AMD EPYC), summing to 73 s.", "r²SCAN single point, 8 runs: from 12 s to 25 s (both of those: 16 atoms, 80 k-points, spin-polarised, light settings) on 16 vCPUs (AMD EPYC), summing to 2.4 min.", "r²SCAN relaxation, 2 runs (16 atoms): 18 s (96 k-points, 5 steps) and 28 s (216 k-points, 4 steps) on 16 vCPUs (AMD EPYC).", "r²SCAN single point with band energies (16 atoms, 96 k-points, bands at 127 k-points): 29 s on 16 vCPUs (AMD EPYC).", "r²SCAN single point with density of states (16 atoms, 64 k-points, 512-point k-mesh for the density of states): 26 s on 16 vCPUs (AMD EPYC).", "r²SCAN+SOC single point with density of states (16 atoms, 64 k-points, 512-point k-mesh for the density of states): 78 s on 16 vCPUs (AMD EPYC).", "Together these used 92 vCPU-minutes."]}}